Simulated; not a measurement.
{"formula": "La3Mg3IrAu2", "space_group": "P-62m", "property": "Mössbauer parameters", "of": {"nucleus": "197Au"}, "method": {"name": "r²SCAN", "program": "dft", "known_error": "Those of linear gold(I) were 11 to 38% too small, and those of square-planar gold(III) up to 1.9 mm/s off, most of all where the measured one is near zero."}, "notes": ["Spin–orbit coupling is left out, which can move the gradients at and beside Ir and Au. In our tests it moved some heavy elements' by next to nothing, and Bi's in Bi₂Se₃ by over half.", "The line was fitted to shifts from −1.47 to +2.45 mm/s, so one outside that range may be further off."], "structure": {"cell": {"a": 7.632, "c": 4.383}, "sites": [["La", "3f", 0.3975, 0, 0], ["Mg", "3g", 0.7704, 0, 0.5], ["Ir", "1a", 0, 0, 0], ["Au", "2d", "1/3", "2/3", 0.5]], "relaxed_in": "r²SCAN", "starting_structure": "a calculated one from the Open Quantum Materials Database"}, "values": {"sites": {"Au": {"isomer_shift_mm_per_s": null, "quadrupole_splitting_mm_per_s": 2.34, "Vzz_1e21_V_per_m2": 22.1, "asymmetry": 0, "Vzz_axis": "along c"}}}, "ground_state": {"method": "r²SCAN", "program": "dft", "energy_above_hull_meV_per_atom": 26, "magnetic_order": "none"}, "notes_on_the_results": {"notes": ["The parameters are for atoms at rest. Velocities are for the γ ray of 77.3 keV. The splitting has the sign of eQVzz, for the ground level's tabulated quadrupole moment Q of +547 mb (Stone, IAEA, INDC(NDS)-0833, 2021).", "At Au the isomer shift comes out as +6.96 mm/s.", "By Löwdin's projections in the DFT code, Au's d orbitals hold 9.62 electrons, and dxy + dx²−y² − (dxz + dyz)/2 − dz² is +0.04, with z along the axis of Vzz. These counts move charge from anions to cations, so they compare only between sites with like neighbours, and to about 0.03 electron. A positive imbalance makes Vzz more positive, but uneven p orbitals, which aren't counted, often outweigh it.", "The isomer shift is against a source in Pt, from the density at the nucleus by a straight line that is fitted to the measured shifts of 12 sites. It misses those by nearly a fifth of their range, so the shift isn't given as a value."]}, "run_times": {"this_property": ["r²SCAN single point with electric field gradients (9 atoms, 2,299 k-points): 93 s on 4 vCPUs (Intel Xeon).", "r²SCAN single point with electric field gradients on a coarser k-mesh as a check (9 atoms, 1,215 k-points): 72 s on 4 vCPUs (Intel Xeon).", "r²SCAN single point (9 atoms, 539 k-points): 67 s on 4 vCPUs (Intel Xeon).", "Together these used 15 vCPU-minutes."]}}